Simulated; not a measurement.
{"pair": "Li–Bi", "atomic_numbers": [3, 83], "series": ["Short-range repulsion between Li and another atom", "Short-range repulsion between Bi and another atom"], "about": "The energy of two neutral atoms as they're pushed together, over that of the separate atoms in the same method. It sets how an ion scatters and slows in plasma etching, sputtering and implantation. Each value is that of the lowest electronic state found with the nuclei at rest. A real collision can be too fast to stay in that state, and can eject electrons, and in a solid the neighbours change the last few eV.", "method": "All-electron calculations in PySCF, spin-unrestricted, with scalar relativity (spin-free X2C), Gaussian nuclei, density fitting and no spin–orbit coupling. The basis is Dyall's uncontracted all-electron triple-zeta one, to which we added even-tempered diffuse functions, and d and f functions in its gaps. It has no counterpoise correction. Of the functionals, r²SCAN is the main one, and only ωB97M-V has a term for dispersion.", "search": "At each distance r²SCAN searched the spins and the numbers of filled σ, π, δ and φ orbitals, in the like double-zeta basis, with real orbitals and the symmetry C2v. It moved one electron at a time, tried the neighbouring distances' configurations and orbitals, and tried opposite spins on the two atoms. The other methods ranked up to twelve of its configurations within 2 eV of its lowest, in that basis. Its own lowest few and each of theirs were then run in the triple-zeta basis, where each method gives its lowest. They all start from r²SCAN's orbitals, so they can miss a state that it puts higher or lacks, as where Hartree–Fock would part the two spins further, or slide into another of the same symmetry. No solution's stability was tested, so one may be a saddle point, and too high. For each free atom, up to eight within 2 eV were run in every method. A d-block atom was also run from every high-spin filling of its s and d orbitals, and of their hybrids. Under about 100 eV, Hartree–Fock then made a like search of its own for the pair, and gives the lower of its two results. MP2 and CCSD(T) weren't run on that search's states.", "correlated_methods": "CCSD(T) is unrestricted MP2 in the triple-zeta basis, plus the difference between CCSD(T) and MP2 in the double-zeta one, without its highest empty orbitals. For the pair it's the lowest over the configurations that are lowest in r²SCAN, ωB97M-V or MP2. A run with an amplitude over 0.6 has broken down, and isn't counted, for the pair or for an atom. CCSD(T) also needs the same Hartree–Fock determinant in both bases. So under 100 eV it isn't given where a jump in the difference between their MP2 correlation energies suggests otherwise, as at about 0.2% of points. MP2 and CCSD(T) correlate the outer 24 of the 86 electrons, and are given only at distances where a gap still lies between those and the rest. In MP2 tests of four heavy pairs that freeze shallow shells, that raised the repulsion by up to 4% at 20 to 110 eV, and by up to 16% at a few eV.", "formulas": "ZBL, Kr–C and Molière aren't calculations of this pair. They're the general screened Coulomb formulas that simulators of sputtering and implantation use, with the last two on Firsov's screening length, as in SDTrimSP's manual (Mutzke et al., report IPP 2019-02).", "numerical_checks": "A sample of 89 pairs was searched again, about twice as widely. Atoms with open d shells are the hardest to search, and there is one such atom in 39 of those pairs, and two in 14. Of the sample's 1845 distances, the second search was over 0.05 eV lower at 5 (at worst by 0.08 eV, for Mg–La at 2.2 Å, or 4% of its energy of 2.11 eV), and the first at 4 (at worst by 0.12 eV, for Br–Zr at 2 Å, or 7.1% of its energy of -1.67 eV). At 24 test geometries of 12 pairs, a much finer grid, exact integrals on the same density, and dropping fewer nearly dependent functions each moved r²SCAN's repulsion by at most 0.004 eV, and at most 0.7%.", "lab_check": "This sort of pair hasn't been checked against measurements, which we have only for pairs of noble gases. Pairs of noble gases missed our check against 26 curves of 14 pairs, which were fitted to the scattering of fast beams between 1954 and 1974, and mostly come from one review (Leonas, Sov. Phys. Usp. 15, 266 (1973)). At the middles of those curves, from 0.4 to 78 eV, r²SCAN's closest approach is off by a mean 5.4% (the mark was 5%, the signed mean is +3.7% and the worst 13%), CCSD(T)'s by 5.4% and the ZBL formula's by 9.7%. In its changes between pairs, of a mean 0.61 Å, r²SCAN is off by 21% (the mark was a third), with the right sign in 219 of the 222 over 0.1 Å.", "doubts": ["All the methods lack spin–orbit coupling, which is strong in Bi. In rough tests of six pairs with W, Pt, Pb or Bi (smeared r²SCAN without spin, in the double-zeta basis), it raised the repulsion by 8 to 48% at 2 to 5 eV, and moved it by up to 5% near 35 eV, and by at most 0.6% over 200 eV. So the last few eV are probably too low, and the free atom's spin needn't be the real one's."], "free_atoms_in_r²SCAN": {"Li": {"spin": 1, "highest_filled_level_eV": -3.26}, "Bi": {"spin": 3, "highest_filled_level_eV": -5.56}}, "energies_eV": [{"distance_Å": 0.125, "r²SCAN": 10164.4, "LDA": 10159.7, "PBE0": 10162.2, "ωB97M-V": 10162.7, "Hartree–Fock": 10164.1, "MP2": 10160.4, "CCSD(T)": 10160.8, "ZBL": 11296.9, "Kr–C": 10505.3, "Molière": 10071.4}, {"distance_Å": 0.15, "r²SCAN": 7210.3, "LDA": 7206.5, "PBE0": 7208.6, "ωB97M-V": 7208.9, "Hartree–Fock": 7209.9, "MP2": 7206.2, "CCSD(T)": 7206.5, "ZBL": 8150.1, "Kr–C": 7518.8, "Molière": 7228.2}, {"distance_Å": 0.2, "r²SCAN": 4024.4, "LDA": 4021.4, "PBE0": 4023.4, "ωB97M-V": 4023.6, "Hartree–Fock": 4024.6, "MP2": 4021.0, "CCSD(T)": 4021.3, "ZBL": 4664.3, "Kr–C": 4265.8, "Molière": 4152.4}, {"distance_Å": 0.25, "r²SCAN": 2505.6, "LDA": 2501.9, "PBE0": 2504.7, "ωB97M-V": 2505.2, "Hartree–Fock": 2507.2, "MP2": 2503.7, "CCSD(T)": 2503.9, "ZBL": 2900.2, "Kr–C": 2642.3, "Molière": 2633.9}, {"distance_Å": 0.3, "r²SCAN": 1666.6, "LDA": 1662.7, "PBE0": 1666.0, "ωB97M-V": 1666.5, "Hartree–Fock": 1669.5, "MP2": 1666.1, "CCSD(T)": 1666.3, "ZBL": 1907.0, "Kr–C": 1732.2, "Molière": 1784.7}, {"distance_Å": 0.35, "r²SCAN": 1148.6, "LDA": 1144.9, "PBE0": 1148.1, "ωB97M-V": 1148.4, "Hartree–Fock": 1151.7, "MP2": 1148.5, "CCSD(T)": 1148.6, "ZBL": 1306.8, "Kr–C": 1182.3, "Molière": 1265.8}, {"distance_Å": 0.4, "r²SCAN": 813.4, "LDA": 810.0, "PBE0": 812.9, "ωB97M-V": 813.1, "Hartree–Fock": 816.2, "MP2": 813.3, "CCSD(T)": 813.3, "ZBL": 925.0, "Kr–C": 832.2, "Molière": 927.2}, {"distance_Å": 0.45, "r²SCAN": 591.9, "LDA": 588.6, "PBE0": 591.5, "ωB97M-V": 591.6, "Hartree–Fock": 594.5, "MP2": 591.8, "CCSD(T)": 591.8, "ZBL": 672.0, "Kr–C": 600.3, "Molière": 695.2}, {"distance_Å": 0.5, "r²SCAN": 442.2, "LDA": 438.9, "PBE0": 441.7, "ωB97M-V": 441.8, "Hartree–Fock": 444.8, "MP2": 442.0, "CCSD(T)": 442.0, "ZBL": 498.8, "Kr–C": 441.9, "Molière": 530.4}, {"distance_Å": 0.6, "r²SCAN": 262.8, "LDA": 259.3, "PBE0": 262.4, "ωB97M-V": 262.6, "Hartree–Fock": 266.1, "MP2": 262.7, "CCSD(T)": 262.9, "ZBL": 289.2, "Kr–C": 251.6, "Molière": 320.2}, {"distance_Å": 0.7, "r²SCAN": 163.5, "LDA": 160.2, "PBE0": 163.1, "ωB97M-V": 163.2, "Hartree–Fock": 167.0, "MP2": 163.4, "CCSD(T)": 163.6, "ZBL": 176.6, "Kr–C": 150.8, "Molière": 199.9}, {"distance_Å": 0.8, "r²SCAN": 103.3, "LDA": 100.5, "PBE0": 103.0, "ωB97M-V": 102.8, "Hartree–Fock": 106.2, "MP2": 103.1, "CCSD(T)": 103.2, "ZBL": 112.1, "Kr–C": 93.97, "Molière": 127.7}, {"distance_Å": 0.9, "r²SCAN": 66.28, "LDA": 63.91, "PBE0": 65.95, "ωB97M-V": 65.76, "Hartree–Fock": 68.63, "MP2": 66.06, "CCSD(T)": 66.03, "ZBL": 73.27, "Kr–C": 60.32, "Molière": 82.88}, {"distance_Å": 1.0, "r²SCAN": 43.39, "LDA": 41.33, "PBE0": 43.11, "ωB97M-V": 42.86, "Hartree–Fock": 45.48, "MP2": 43.18, "CCSD(T)": 43.11, "ZBL": 49.05, "Kr–C": 39.6, "Molière": 54.49}, {"distance_Å": 1.1, "r²SCAN": 29.03, "LDA": 27.18, "PBE0": 28.79, "ωB97M-V": 28.51, "Hartree–Fock": 30.96, "MP2": 28.84, "CCSD(T)": 28.76, "ZBL": 33.51, "Kr–C": 26.46, "Molière": 36.2}, {"distance_Å": 1.2, "r²SCAN": 19.82, "LDA": 18.14, "PBE0": 19.6, "ωB97M-V": 19.3, "Hartree–Fock": 21.66, "MP2": 19.67, "CCSD(T)": 19.57, "ZBL": 23.29, "Kr–C": 17.92, "Molière": 24.25}, {"distance_Å": 1.3, "r²SCAN": 13.78, "LDA": 12.23, "PBE0": 13.57, "ωB97M-V": 13.26, "Hartree–Fock": 15.54, "MP2": 13.65, "CCSD(T)": 13.54, "ZBL": 16.44, "Kr–C": 12.26, "Molière": 16.36}, {"distance_Å": 1.4, "r²SCAN": 9.727, "LDA": 8.289, "PBE0": 9.532, "ωB97M-V": 9.208, "Hartree–Fock": 11.43, "MP2": 9.622, "CCSD(T)": 9.495, "ZBL": 11.77, "Kr–C": 8.466, "Molière": 11.1}, {"distance_Å": 1.5, "r²SCAN": 6.972, "LDA": 5.631, "PBE0": 6.784, "ωB97M-V": 6.453, "Hartree–Fock": 8.512, "MP2": 6.88, "CCSD(T)": 6.731, "ZBL": 8.538, "Kr–C": 5.885, "Molière": 7.569}, {"distance_Å": 1.6, "r²SCAN": 4.759, "LDA": 3.825, "PBE0": 4.762, "ωB97M-V": 4.56, "Hartree–Fock": 6.127, "MP2": 4.94, "CCSD(T)": 4.819, "ZBL": 6.268, "Kr–C": 4.114, "Molière": 5.185}, {"distance_Å": 1.8, "r²SCAN": 1.853, "LDA": 1.168, "PBE0": 1.863, "ωB97M-V": 1.717, "Hartree–Fock": 3.101, "MP2": 2.035, "CCSD(T)": 1.976, "ZBL": 3.491, "Kr–C": 2.038, "Molière": 2.461}, {"distance_Å": 2.0, "r²SCAN": 0.274, "LDA": -0.37, "PBE0": 0.242, "ωB97M-V": 0.06, "Hartree–Fock": 1.413, "MP2": 0.411, "CCSD(T)": 0.333, "ZBL": 2.02, "Kr–C": 1.024, "Molière": 1.183}, {"distance_Å": 2.2, "r²SCAN": -0.768, "LDA": -1.327, "PBE0": -0.782, "ωB97M-V": -0.96, "Hartree–Fock": 0.303, "MP2": -0.605, "CCSD(T)": -0.689, "ZBL": 1.206, "Kr–C": 0.52, "Molière": 0.574}, {"distance_Å": 2.4, "r²SCAN": -1.265, "LDA": -1.763, "PBE0": -1.262, "ωB97M-V": -1.43, "Hartree–Fock": -0.236, "MP2": -1.08, "CCSD(T)": -1.171, "ZBL": 0.74, "Kr–C": 0.267, "Molière": 0.281}], "closest_approach": {"about": "The turning point of a head-on collision with that energy in the centre-of-mass frame, by interpolating each method's energies.", "values": [{"energy_eV": 1, "distance_Å": {"r²SCAN": 1.896, "LDA": 1.817, "PBE0": 1.894, "ωB97M-V": 1.874, "Hartree–Fock": 2.062, "MP2": 1.915, "CCSD(T)": 1.906, "ZBL": 2.276, "Kr–C": 2.007, "Molière": 2.046}, "formulas'_errors_in_%_of_r²SCAN's_distance": {"ZBL": 20.0, "Kr–C": 5.9, "Molière": 7.9}, "of_the_methods_but_Hartree–Fock": {"spread_in_%_of_r²SCAN's_distance": 5.2, "against_ZBL": "all stop the atoms closer together"}}, {"energy_eV": 3, "distance_Å": {"r²SCAN": 1.706, "LDA": 1.652, "PBE0": 1.708, "ωB97M-V": 1.697, "Hartree–Fock": 1.809, "MP2": 1.721, "CCSD(T)": 1.716, "ZBL": 1.854, "Kr–C": 1.689, "Molière": 1.747}, "formulas'_errors_in_%_of_r²SCAN's_distance": {"ZBL": 8.7, "Kr–C": -1.0, "Molière": 2.4}, "of_the_methods_but_Hartree–Fock": {"spread_in_%_of_r²SCAN's_distance": 4.0, "against_ZBL": "all stop the atoms closer together"}}, {"energy_eV": 10, "distance_Å": {"r²SCAN": 1.392, "LDA": 1.352, "PBE0": 1.386, "ωB97M-V": 1.377, "Hartree–Fock": 1.446, "MP2": 1.389, "CCSD(T)": 1.385, "ZBL": 1.45, "Kr–C": 1.355, "Molière": 1.427}, "formulas'_errors_in_%_of_r²SCAN's_distance": {"ZBL": 4.2, "Kr–C": -2.7, "Molière": 2.5}, "of_the_methods_but_Hartree–Fock": {"spread_in_%_of_r²SCAN's_distance": 2.9, "against_ZBL": "all stop the atoms closer together"}}, {"energy_eV": 30, "distance_Å": {"r²SCAN": 1.092, "LDA": 1.076, "PBE0": 1.09, "ωB97M-V": 1.087, "Hartree–Fock": 1.109, "MP2": 1.09, "CCSD(T)": 1.089, "ZBL": 1.13, "Kr–C": 1.068, "Molière": 1.147}, "formulas'_errors_in_%_of_r²SCAN's_distance": {"ZBL": 3.5, "Kr–C": -2.1, "Molière": 5.0}, "of_the_methods_but_Hartree–Fock": {"spread_in_%_of_r²SCAN's_distance": 1.4, "against_ZBL": "all stop the atoms closer together"}}, {"energy_eV": 100, "distance_Å": {"r²SCAN": 0.807, "LDA": 0.801, "PBE0": 0.806, "ωB97M-V": 0.806, "Hartree–Fock": 0.813, "MP2": 0.807, "CCSD(T)": 0.807, "ZBL": 0.826, "Kr–C": 0.786, "Molière": 0.856}, "formulas'_errors_in_%_of_r²SCAN's_distance": {"ZBL": 2.3, "Kr–C": -2.6, "Molière": 6.0}, "of_the_methods_but_Hartree–Fock": {"spread_in_%_of_r²SCAN's_distance": 0.8, "against_ZBL": "all stop the atoms closer together"}}, {"energy_eV": 300, "distance_Å": {"r²SCAN": 0.573, "LDA": 0.571, "PBE0": 0.573, "ωB97M-V": 0.573, "Hartree–Fock": 0.576, "MP2": 0.573, "CCSD(T)": 0.573, "ZBL": 0.593, "Kr–C": 0.568, "Molière": 0.614}, "formulas'_errors_in_%_of_r²SCAN's_distance": {"ZBL": 3.4, "Kr–C": -1.0, "Molière": 7.0}, "of_the_methods_but_Hartree–Fock": {"spread_in_%_of_r²SCAN's_distance": 0.4, "against_ZBL": "all stop the atoms closer together"}}, {"energy_eV": 1000, "distance_Å": {"r²SCAN": 0.3696, "LDA": 0.3691, "PBE0": 0.3695, "ωB97M-V": 0.3696, "Hartree–Fock": 0.37, "MP2": 0.3696, "CCSD(T)": 0.3696, "ZBL": 0.3884, "Kr–C": 0.3734, "Molière": 0.3875}, "formulas'_errors_in_%_of_r²SCAN's_distance": {"ZBL": 5.1, "Kr–C": 1.0, "Molière": 4.8}, "of_the_methods_but_Hartree–Fock": {"spread_in_%_of_r²SCAN's_distance": 0.1, "against_ZBL": "all stop the atoms closer together"}}, {"energy_eV": 3000, "distance_Å": {"r²SCAN": 0.23, "LDA": 0.2299, "PBE0": 0.2299, "ωB97M-V": 0.23, "Hartree–Fock": 0.23, "MP2": 0.2299, "CCSD(T)": 0.2299, "ZBL": 0.2462, "Kr–C": 0.236, "Molière": 0.2348}, "formulas'_errors_in_%_of_r²SCAN's_distance": {"ZBL": 7.1, "Kr–C": 2.6, "Molière": 2.1}, "of_the_methods_but_Hartree–Fock": {"spread_in_%_of_r²SCAN's_distance": 0.1, "against_ZBL": "all stop the atoms closer together"}}]}, "momentum_transfer_cross_section": {"about": "The classical scattering integral of 1 − cos θ over the impact area, at that energy in the centre-of-mass frame, by our own quadrature. A calculated curve counts only where it's positive, so the pair's attraction is left out. The nuclear stopping is the energy that the moving atom loses to one at rest, integrated over the impact area, and so is that area times half its loss in a head-on collision. It's for the elements' mean masses, and leaves out electronic stopping.", "values": [{"energy_eV": 100, "area_Å²": {"r²SCAN": 2.5, "LDA": 2.45, "PBE0": 2.49, "ωB97M-V": 2.49, "Hartree–Fock": 2.54, "MP2": 2.49, "CCSD(T)": 2.49, "ZBL": 2.62, "Kr–C": 2.37, "Molière": 2.79}, "formulas'_errors_in_%_of_r²SCAN's_area": {"ZBL": 5.0, "Kr–C": -5.0, "Molière": 11.7}, "nuclear_stopping": {"Li on Bi": {"energy_in_the_laboratory_eV": 103, "eV_Å²": {"r²SCAN": 16.0, "ZBL": 16.9}}, "Bi on Li": {"energy_in_the_laboratory_eV": 3111, "eV_Å²": {"r²SCAN": 483.0, "ZBL": 507.0}}}}, {"energy_eV": 300, "area_Å²": {"r²SCAN": 1.34, "LDA": 1.32, "PBE0": 1.34, "ωB97M-V": 1.34, "Hartree–Fock": 1.35, "MP2": 1.34, "CCSD(T)": 1.34, "ZBL": 1.41, "Kr–C": 1.28, "Molière": 1.52}, "formulas'_errors_in_%_of_r²SCAN's_area": {"ZBL": 5.1, "Kr–C": -4.1, "Molière": 13.5}, "nuclear_stopping": {"Li on Bi": {"energy_in_the_laboratory_eV": 310, "eV_Å²": {"r²SCAN": 25.8, "ZBL": 27.1}}, "Bi on Li": {"energy_in_the_laboratory_eV": 9334, "eV_Å²": {"r²SCAN": 777.0, "ZBL": 816.0}}}}, {"energy_eV": 1000, "area_Å²": {"r²SCAN": 0.584, "LDA": 0.582, "PBE0": 0.584, "ωB97M-V": 0.584, "Hartree–Fock": 0.586, "MP2": 0.584, "CCSD(T)": 0.584, "ZBL": 0.636, "Kr–C": 0.587, "Molière": 0.66}, "formulas'_errors_in_%_of_r²SCAN's_area": {"ZBL": 9.0, "Kr–C": 0.5, "Molière": 13.1}, "nuclear_stopping": {"Li on Bi": {"energy_in_the_laboratory_eV": 1033, "eV_Å²": {"r²SCAN": 37.5, "ZBL": 40.9}}, "Bi on Li": {"energy_in_the_laboratory_eV": 31112, "eV_Å²": {"r²SCAN": 1130.0, "ZBL": 1230.0}}}}, {"energy_eV": 3000, "area_Å²": {"r²SCAN": 0.244, "LDA": 0.244, "PBE0": 0.244, "ωB97M-V": 0.244, "Hartree–Fock": 0.245, "MP2": 0.244, "CCSD(T)": 0.244, "ZBL": 0.274, "Kr–C": 0.253, "Molière": 0.262}, "formulas'_errors_in_%_of_r²SCAN's_area": {"ZBL": 12.2, "Kr–C": 3.5, "Molière": 7.1}, "nuclear_stopping": {"Li on Bi": {"energy_in_the_laboratory_eV": 3100, "eV_Å²": {"r²SCAN": 47.1, "ZBL": 52.9}}, "Bi on Li": {"energy_in_the_laboratory_eV": 93337, "eV_Å²": {"r²SCAN": 1420.0, "ZBL": 1590.0}}}}]}, "electronic_states": {"about": "In r²SCAN. The screening is the energy as a share of the bare nuclei's repulsion. The spin is the excess of electrons with one spin over those with the other, or 2S. Where S² is well over S(S + 1), the determinant mixes several spin states, and its spin needn't be the true ground state's. Other methods' spins are given where their lowest configuration's differs. A dipole is positive if the second atom's end is. The next configuration's energy is over the lowest's, and is given only where one that was run lies within 1 eV. It has to differ in its numbers of σ, π, δ or φ electrons, or of doubly filled orbitals.", "values": [{"distance_Å": 0.125, "screening": 0.354, "electrons": "30 σ, 36 π, 16 δ, 4 φ", "spin": 0, "S²": 0.0, "highest_filled_level_eV": -7.6, "dipole_D": 0.05, "starts_tried": 4}, {"distance_Å": 0.15, "screening": 0.302, "electrons": "30 σ, 36 π, 16 δ, 4 φ", "spin": 0, "S²": 0.0, "highest_filled_level_eV": -7.52, "dipole_D": 0.04, "starts_tried": 5}, {"distance_Å": 0.2, "screening": 0.224, "electrons": "30 σ, 36 π, 16 δ, 4 φ", "spin": 0, "S²": 0.0, "highest_filled_level_eV": -7.49, "dipole_D": -0.03, "starts_tried": 5}, {"distance_Å": 0.25, "screening": 0.175, "electrons": "30 σ, 36 π, 16 δ, 4 φ", "spin": 0, "S²": 0.0, "highest_filled_level_eV": -7.4, "dipole_D": -0.17, "starts_tried": 5}, {"distance_Å": 0.3, "screening": 0.139, "electrons": "30 σ, 36 π, 16 δ, 4 φ", "spin": 0, "S²": 0.0, "highest_filled_level_eV": -7.2, "dipole_D": -0.3, "starts_tried": 5}, {"distance_Å": 0.35, "screening": 0.112, "electrons": "30 σ, 36 π, 16 δ, 4 φ", "spin": 0, "S²": 0.0, "highest_filled_level_eV": -7.01, "dipole_D": -0.31, "starts_tried": 5}, {"distance_Å": 0.4, "screening": 0.0907, "electrons": "30 σ, 36 π, 16 δ, 4 φ", "spin": 0, "S²": 0.0, "highest_filled_level_eV": -6.92, "dipole_D": -0.27, "starts_tried": 5}, {"distance_Å": 0.45, "screening": 0.0743, "electrons": "30 σ, 36 π, 16 δ, 4 φ", "spin": 0, "S²": 0.0, "highest_filled_level_eV": -6.91, "dipole_D": -0.28, "starts_tried": 5}, {"distance_Å": 0.5, "screening": 0.0617, "electrons": "30 σ, 36 π, 16 δ, 4 φ", "spin": 0, "S²": 0.0, "highest_filled_level_eV": -6.93, "dipole_D": -0.39, "starts_tried": 5}, {"distance_Å": 0.6, "screening": 0.044, "electrons": "30 σ, 36 π, 16 δ, 4 φ", "spin": 0, "S²": 0.0, "highest_filled_level_eV": -6.84, "dipole_D": -1.14, "starts_tried": 5}, {"distance_Å": 0.7, "screening": 0.0319, "electrons": "30 σ, 36 π, 16 δ, 4 φ", "spin": 0, "S²": 0.0, "highest_filled_level_eV": -6.45, "dipole_D": -1.97, "starts_tried": 7}, {"distance_Å": 0.8, "screening": 0.0231, "electrons": "30 σ, 36 π, 16 δ, 4 φ", "spin": 0, "S²": 0.0, "highest_filled_level_eV": -6.06, "dipole_D": -1.93, "starts_tried": 7}, {"distance_Å": 0.9, "screening": 0.0166, "electrons": "30 σ, 36 π, 16 δ, 4 φ", "spin": 0, "S²": 0.0, "highest_filled_level_eV": -5.81, "dipole_D": -1.67, "starts_tried": 7}, {"distance_Å": 1.0, "screening": 0.0121, "electrons": "30 σ, 36 π, 16 δ, 4 φ", "spin": 0, "S²": 0.0, "highest_filled_level_eV": -5.63, "dipole_D": -1.49, "starts_tried": 7}, {"distance_Å": 1.1, "screening": 0.00891, "electrons": "30 σ, 36 π, 16 δ, 4 φ", "spin": 0, "S²": 0.0, "highest_filled_level_eV": -5.47, "dipole_D": -1.4, "starts_tried": 7}, {"distance_Å": 1.2, "screening": 0.00663, "electrons": "30 σ, 36 π, 16 δ, 4 φ", "spin": 0, "S²": 0.0, "highest_filled_level_eV": -5.32, "dipole_D": -1.37, "starts_tried": 7}, {"distance_Å": 1.3, "screening": 0.00499, "electrons": "30 σ, 36 π, 16 δ, 4 φ", "spin": 0, "S²": 0.0, "highest_filled_level_eV": -5.18, "dipole_D": -1.42, "next_configuration_eV": 0.92, "starts_tried": 7}, {"distance_Å": 1.4, "screening": 0.0038, "electrons": "30 σ, 36 π, 16 δ, 4 φ", "spin": 0, "S²": 0.0, "highest_filled_level_eV": -5.05, "dipole_D": -1.53, "next_configuration_eV": 0.53, "starts_tried": 7}, {"distance_Å": 1.5, "screening": 0.00292, "electrons": "30 σ, 36 π, 16 δ, 4 φ", "spin": 0, "S²": 0.0, "highest_filled_level_eV": -4.93, "dipole_D": -1.71, "spin_in_other_methods": {"Hartree–Fock": 2}, "next_configuration_eV": 0.1, "starts_tried": 12}, {"distance_Å": 1.6, "screening": 0.00212, "electrons": "31 σ, 35 π, 16 δ, 4 φ", "spin": 2, "S²": 2.01, "highest_filled_level_eV": -4.4, "dipole_D": -3.08, "spin_in_other_methods": {"LDA": 0, "ωB97M-V": 0, "CCSD(T)": 0}, "next_configuration_eV": 0.32, "starts_tried": 13}, {"distance_Å": 1.8, "screening": 0.00093, "electrons": "31 σ, 35 π, 16 δ, 4 φ", "spin": 2, "S²": 2.01, "highest_filled_level_eV": -4.09, "dipole_D": -3.73, "next_configuration_eV": 0.39, "starts_tried": 16}, {"distance_Å": 2.0, "screening": 0.000153, "electrons": "32 σ, 34 π, 16 δ, 4 φ", "spin": 2, "S²": 2.01, "highest_filled_level_eV": -3.9, "dipole_D": -4.96, "next_configuration_eV": 0.08, "starts_tried": 17}, {"distance_Å": 2.2, "screening": -0.000471, "electrons": "32 σ, 34 π, 16 δ, 4 φ", "spin": 2, "S²": 2.01, "highest_filled_level_eV": -3.98, "dipole_D": -5.34, "next_configuration_eV": 0.4, "starts_tried": 15}, {"distance_Å": 2.4, "screening": -0.000847, "electrons": "32 σ, 34 π, 16 δ, 4 φ", "spin": 2, "S²": 2.01, "highest_filled_level_eV": -4.0, "dipole_D": -5.67, "next_configuration_eV": 0.61, "starts_tried": 16}]}, "convergence_with_the_basis": [{"distance_Å": 0.25, "r²SCAN_eV": {"double_zeta": 2513.9, "triple_zeta": 2505.6, "quadruple_zeta": 2503.9}, "triple_over_quadruple_in_%": 0.1}, {"distance_Å": 0.6, "r²SCAN_eV": {"double_zeta": 264.8, "triple_zeta": 262.8, "quadruple_zeta": 262.5}, "triple_over_quadruple_in_%": 0.1}, {"distance_Å": 1.1, "r²SCAN_eV": {"double_zeta": 29.36, "triple_zeta": 29.03, "quadruple_zeta": 28.98}, "triple_over_quadruple_in_%": 0.2}, {"distance_Å": 1.8, "r²SCAN_eV": {"double_zeta": 1.972, "triple_zeta": 1.853, "quadruple_zeta": 1.831}, "triple_over_quadruple_in_%": 1.2}], "against_VASP": {"about": "How close VASP's PAW files can come. These are other runs than those above: r²SCAN without spin and with Fermi smearing of 0.3 eV, for the pair and its atoms, so that both codes treat spin and occupations alike. The values are free energies. VASP had its PBE-made files, a cubic box of 11 Å and the stated cutoff. Its error is against PySCF with all electrons, and includes those of its frozen cores, its overlapping spheres, its cutoff and its box, and that of PySCF's basis. The box's reached 3.5% in tests with Cs, at 3 eV. VASP's error is given as a percentage only where the all-electron repulsion is over 3 eV. A null is a run that didn't converge or finish, as VASP's may not where its spheres overlap far.", "values": [{"distance_Å": 0.7, "all_electrons_eV": 162.8, "VASP_eV": {"Li and Bi at 400 eV": 44.09, "Li_sv and Bi_d at 500 eV": -37.34, "Li_AE_GW and Bi_sv_GW at 900 eV": 181.0}, "error_in_%": {"Li and Bi at 400 eV": -72.9, "Li_sv and Bi_d at 500 eV": -122.9, "Li_AE_GW and Bi_sv_GW at 900 eV": 11.2}}, {"distance_Å": 0.8, "all_electrons_eV": 102.6, "VASP_eV": {"Li and Bi at 400 eV": 34.4, "Li_sv and Bi_d at 500 eV": null, "Li_AE_GW and Bi_sv_GW at 900 eV": 108.3}, "error_in_%": {"Li and Bi at 400 eV": -66.5, "Li_AE_GW and Bi_sv_GW at 900 eV": 5.6}}, {"distance_Å": 0.9, "all_electrons_eV": 65.53, "VASP_eV": {"Li and Bi at 400 eV": 27.06, "Li_sv and Bi_d at 500 eV": null, "Li_AE_GW and Bi_sv_GW at 900 eV": 67.89}, "error_in_%": {"Li and Bi at 400 eV": -58.7, "Li_AE_GW and Bi_sv_GW at 900 eV": 3.6}}, {"distance_Å": 1.0, "all_electrons_eV": 42.64, "VASP_eV": {"Li and Bi at 400 eV": 21.3, "Li_sv and Bi_d at 500 eV": -47.59, "Li_AE_GW and Bi_sv_GW at 900 eV": 44.13}, "error_in_%": {"Li and Bi at 400 eV": -50.1, "Li_sv and Bi_d at 500 eV": -211.6, "Li_AE_GW and Bi_sv_GW at 900 eV": 3.5}}, {"distance_Å": 1.1, "all_electrons_eV": 28.28, "VASP_eV": {"Li and Bi at 400 eV": 16.64, "Li_sv and Bi_d at 500 eV": -14.77, "Li_AE_GW and Bi_sv_GW at 900 eV": 29.07}, "error_in_%": {"Li and Bi at 400 eV": -41.2, "Li_sv and Bi_d at 500 eV": -152.2, "Li_AE_GW and Bi_sv_GW at 900 eV": 2.8}}, {"distance_Å": 1.2, "all_electrons_eV": 19.06, "VASP_eV": {"Li and Bi at 400 eV": 12.83, "Li_sv and Bi_d at 500 eV": 2.157, "Li_AE_GW and Bi_sv_GW at 900 eV": 19.39}, "error_in_%": {"Li and Bi at 400 eV": -32.7, "Li_sv and Bi_d at 500 eV": -88.7, "Li_AE_GW and Bi_sv_GW at 900 eV": 1.7}}, {"distance_Å": 1.3, "all_electrons_eV": 12.99, "VASP_eV": {"Li and Bi at 400 eV": 9.731, "Li_sv and Bi_d at 500 eV": 8.588, "Li_AE_GW and Bi_sv_GW at 900 eV": 13.18}, "error_in_%": {"Li and Bi at 400 eV": -25.1, "Li_sv and Bi_d at 500 eV": -33.9, "Li_AE_GW and Bi_sv_GW at 900 eV": 1.4}}, {"distance_Å": 1.4, "all_electrons_eV": 8.883, "VASP_eV": {"Li and Bi at 400 eV": 7.226, "Li_sv and Bi_d at 500 eV": 8.803, "Li_AE_GW and Bi_sv_GW at 900 eV": 9.039}, "error_in_%": {"Li and Bi at 400 eV": -18.6, "Li_sv and Bi_d at 500 eV": -0.9, "Li_AE_GW and Bi_sv_GW at 900 eV": 1.8}}, {"distance_Å": 1.5, "all_electrons_eV": 6.008, "VASP_eV": {"Li and Bi at 400 eV": 5.205, "Li_sv and Bi_d at 500 eV": 6.397, "Li_AE_GW and Bi_sv_GW at 900 eV": 6.129}, "error_in_%": {"Li and Bi at 400 eV": -13.4, "Li_sv and Bi_d at 500 eV": 6.5, "Li_AE_GW and Bi_sv_GW at 900 eV": 2.0}}, {"distance_Å": 1.6, "all_electrons_eV": 3.91, "VASP_eV": {"Li and Bi at 400 eV": 3.549, "Li_sv and Bi_d at 500 eV": 4.163, "Li_AE_GW and Bi_sv_GW at 900 eV": 3.992}, "error_in_%": {"Li and Bi at 400 eV": -9.2, "Li_sv and Bi_d at 500 eV": 6.5, "Li_AE_GW and Bi_sv_GW at 900 eV": 2.1}}, {"distance_Å": 1.8, "all_electrons_eV": 1.107, "VASP_eV": {"Li and Bi at 400 eV": 1.077, "Li_sv and Bi_d at 500 eV": 1.195, "Li_AE_GW and Bi_sv_GW at 900 eV": 1.152}}]}, "run_times": ["a free atom's levels in PySCF, in r²SCAN and then Hartree–Fock, to choose its frozen core, 2 runs (1 atoms): 3 to 11 s each on 16 vCPUs (AMD EPYC, Intel Xeon).", "all-electron runs of a free atom in PySCF: a search of its configurations in r²SCAN, and then LDA, PBE0, ωB97M-V, Hartree–Fock, MP2 and CCSD(T), 2 runs (1 atoms): 7 to 87 s each on 16 vCPUs (AMD EPYC).", "all-electron runs of the pair at each distance in PySCF: a search of its configurations in r²SCAN, and then LDA, PBE0, ωB97M-V, Hartree–Fock, MP2 and CCSD(T) (2 atoms): 1,154 s on 32 vCPUs (Intel Xeon).", "a search of the pair's configurations, in all-electron Hartree–Fock in PySCF (2 atoms): 875 s on 16 vCPUs (AMD EPYC).", "all-electron r²SCAN single points without spin in PySCF, of the pair and its atoms (2 atoms): 85 s on 16 vCPUs (AMD EPYC)."]}